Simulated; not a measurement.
{"series": "Core levels after a step on bare Mo(110): MoCl₅ loses one Cl after another, the first as it arrives from the gas", "what_changes": "the number of ligands already lost", "about": "These values are gathered from the members' own records, and the series may have further members that aren't given here. A pair of members is compared in the methods that have both. The methods disagree on it if two put it in opposite orders, each by more than any stated margin, and it's otherwise too close to tell if one is within that margin. Signs are counted likewise. A percentage is null where the mean size is within the margin. Agreement between methods doesn't show that they're right.", "quantities": [{"quantity": "Mo 3d5/2 binding energy from the Fermi level, in eV", "methods_and_checks": ["Plane-wave PAW DFT in VASP 6.6.1, as the difference of total energies with and without a core hole, corrected on a surface for the hole's periodic images. Each functional takes the same structure, which r²SCAN+rVV10 in our DFT code relaxed, mostly from a learned potential's proposal. Each element's binding energies are tied to one measured line, so the functionals' agreement on their size shows little, and it's their changes between members that test them. The runs have a frozen core, and on our test molecules r²SCAN's 2p shifts of Al, Si, P and S were on average 6 to 7% larger than all-electron PySCF's, by up to 0.6 eV, and some metals' were off by as large a share or more. A small shift whose initial- and final-state parts nearly cancel can be off by a larger one. A member with unlike atoms of an element gives the sort that its note names. Unless the quantity names an element, that atom can be of another element from one member to the next, as the one that binds comes first. Outside metals each face has its own zero, its vacuum level, so a change of binding energy between faces includes that of their potentials, and spectra wouldn't show it as it stands. Members can differ in their site and coverage, and their own records have the known errors."], "members": [{"member": "0", "note": "3d5/2 of Mo in Cl4Mo, bonded to 4 Cl, and to 3 Mo of the surface; its own record has a doubt; its sort is unchecked against measurements", "r²SCAN": 227.8, "RPBE": 227.8, "PBEsol": 227.82}, {"member": "1", "note": "3d5/2 of Mo in Cl3Mo, bonded to 3 Cl, and to 3 Mo of the surface; its own record has a doubt; its sort is unchecked against measurements", "r²SCAN": 227.62, "RPBE": 227.62, "PBEsol": 227.64}, {"member": "2", "note": "3d5/2 of Mo in Cl2Mo, bonded to 2 Cl, and to 4 Mo of the surface; its sort is unchecked against measurements", "r²SCAN": 227.42, "RPBE": 227.4, "PBEsol": 227.41}], "agreement": {"margin": 0.1, "all methods": {"on_each_member's_sign": {"agree": 3, "disagree": 0}, "on_each_pair's_order": {"agree": 3, "disagree": 0}}, "RPBE against r²SCAN": {"on_each_member's_sign": {"agree": 3, "disagree": 0}, "on_each_pair's_order": {"agree": 3, "disagree": 0}, "mean_difference": -0.00667, "mean_absolute_difference_as_percent_of_the_mean_size": 0.0, "mean_absolute_difference_in_changes_between_members_as_percent_of_their_mean_size": 5.3}, "PBEsol against r²SCAN": {"on_each_member's_sign": {"agree": 3, "disagree": 0}, "on_each_pair's_order": {"agree": 3, "disagree": 0}, "mean_difference": 0.01, "mean_absolute_difference_as_percent_of_the_mean_size": 0.0, "mean_absolute_difference_in_changes_between_members_as_percent_of_their_mean_size": 7.9}}}, {"quantity": "Cl 2p3/2 binding energy from the Fermi level, in eV", "methods_and_checks": ["Plane-wave PAW DFT in VASP 6.6.1, as the difference of total energies with and without a core hole, corrected on a surface for the hole's periodic images. Each functional takes the same structure, which r²SCAN+rVV10 in our DFT code relaxed, mostly from a learned potential's proposal. Each element's binding energies are tied to one measured line, so the functionals' agreement on their size shows little, and it's their changes between members that test them. The runs have a frozen core, and on our test molecules r²SCAN's 2p shifts of Al, Si, P and S were on average 6 to 7% larger than all-electron PySCF's, by up to 0.6 eV, and some metals' were off by as large a share or more. A small shift whose initial- and final-state parts nearly cancel can be off by a larger one. A member with unlike atoms of an element gives the sort that its note names. Unless the quantity names an element, that atom can be of another element from one member to the next, as the one that binds comes first. Outside metals each face has its own zero, its vacuum level, so a change of binding energy between faces includes that of their potentials, and spectra wouldn't show it as it stands. Members can differ in their site and coverage, and their own records have the known errors."], "members": [{"member": "0", "note": "2p3/2 of Cl, bonded to 3 Mo of the surface; its own record has a doubt; its sort is unchecked against measurements", "r²SCAN": 199.33, "RPBE": 199.36, "PBEsol": 199.41}, {"member": "1", "note": "2p3/2 of Cl, bonded to 3 Mo of the surface; its own record has a doubt; its sort is unchecked against measurements", "r²SCAN": 199.3, "RPBE": 199.32, "PBEsol": 199.37}, {"member": "2", "note": "2p3/2 of Cl, bonded to 3 Mo of the surface; its sort is unchecked against measurements", "r²SCAN": 199.34, "RPBE": 199.36, "PBEsol": 199.4}], "agreement": {"margin": 0.1, "all methods": {"on_each_member's_sign": {"agree": 3, "disagree": 0}, "on_each_pair's_order": {"agree": 0, "disagree": 0, "too_close_to_tell": 3}}, "RPBE against r²SCAN": {"on_each_member's_sign": {"agree": 3, "disagree": 0}, "on_each_pair's_order": {"agree": 0, "disagree": 0, "too_close_to_tell": 3}, "mean_difference": 0.0233, "mean_absolute_difference_as_percent_of_the_mean_size": 0.0, "mean_absolute_difference_in_changes_between_members_as_percent_of_their_mean_size": null}, "PBEsol against r²SCAN": {"on_each_member's_sign": {"agree": 3, "disagree": 0}, "on_each_pair's_order": {"agree": 0, "disagree": 0, "too_close_to_tell": 3}, "mean_difference": 0.07, "mean_absolute_difference_as_percent_of_the_mean_size": 0.0, "mean_absolute_difference_in_changes_between_members_as_percent_of_their_mean_size": null}}}, {"quantity": "shift from the substrate's own line, of a surface atom that the species has changed, in eV", "methods_and_checks": ["Plane-wave PAW DFT in VASP 6.6.1, as the difference of total energies with and without a core hole, corrected on a surface for the hole's periodic images. Each functional takes the same structure, which r²SCAN+rVV10 in our DFT code relaxed, mostly from a learned potential's proposal. Each element's binding energies are tied to one measured line, so the functionals' agreement on their size shows little, and it's their changes between members that test them. The runs have a frozen core, and on our test molecules r²SCAN's 2p shifts of Al, Si, P and S were on average 6 to 7% larger than all-electron PySCF's, by up to 0.6 eV, and some metals' were off by as large a share or more. A small shift whose initial- and final-state parts nearly cancel can be off by a larger one. A member with unlike atoms of an element gives the sort that its note names. Unless the quantity names an element, that atom can be of another element from one member to the next, as the one that binds comes first. Outside metals each face has its own zero, its vacuum level, so a change of binding energy between faces includes that of their potentials, and spectra wouldn't show it as it stands. Members can differ in their site and coverage, and their own records have the known errors."], "members": [{"member": "0", "note": "3d5/2 of surface Mo bonded to 10 Mo, and to Mo and Cl of the species; its own record has a doubt; its sort is unchecked against measurements", "r²SCAN": -0.18, "RPBE": -0.18, "PBEsol": -0.19}, {"member": "1", "note": "3d5/2 of surface Mo bonded to 10 Mo, and to Mo and Cl of the species; its own record has a doubt; its sort is unchecked against measurements", "r²SCAN": -0.14, "RPBE": -0.14, "PBEsol": -0.14}, {"member": "2", "note": "3d5/2 of surface Mo bonded to 10 Mo, and to Mo of the species; its sort is unchecked against measurements", "r²SCAN": -0.45, "RPBE": -0.44, "PBEsol": -0.45}], "agreement": {"margin": 0.1, "all methods": {"on_each_member's_sign": {"agree": 3, "disagree": 0}, "on_each_pair's_order": {"agree": 2, "disagree": 0, "too_close_to_tell": 1}}, "RPBE against r²SCAN": {"on_each_member's_sign": {"agree": 3, "disagree": 0}, "on_each_pair's_order": {"agree": 2, "disagree": 0, "too_close_to_tell": 1}, "mean_difference": 0.00333, "mean_absolute_difference_as_percent_of_the_mean_size": 1.3, "mean_absolute_difference_in_changes_between_members_as_percent_of_their_mean_size": 3.2}, "PBEsol against r²SCAN": {"on_each_member's_sign": {"agree": 3, "disagree": 0}, "on_each_pair's_order": {"agree": 2, "disagree": 0, "too_close_to_tell": 1}, "mean_difference": -0.00333, "mean_absolute_difference_as_percent_of_the_mean_size": 1.3, "mean_absolute_difference_in_changes_between_members_as_percent_of_their_mean_size": 3.2}}}]}